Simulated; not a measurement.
{"formula": "AgInSe2", "space_group": "I-42d", "property": "self-trapping of a carrier as a small polaron", "of": {"carrier": "hole"}, "method": {"name": "r²SCAN+rVV10 supercell at one k-point, searched from several distortions in PBEsol, with the carrier's self-interaction avoided by taking its energy from an orbital of the distorted, neutral cell and its forces from a run with a twentieth of it", "program": "VASP 6.6.1, with our DFT code for the permittivities", "known_error": "In 34 cases in oxides and halides, of which only three were free holes, it agreed with measurement on whether a carrier traps itself."}, "notes": ["A starting distortion around a single atom was calculated for Se and Ag, and for no other element.", "The remaining notes are on the crystal's structure and ground state.", "r²SCAN+rVV10 puts Cu's and Ag's filled d levels too high, so such a compound's gap is typically 0.6 to 1.1 eV too narrow, and can close."], "values": {"trapping_energy_eV": 0.0}, "structure": {"cell": {"a": 6.117, "c": 11.803}, "sites": [["Ag", "4a", 0, 0, 0], ["In", "4b", 0, 0, 0.5], ["Se", "8d", 0.2555, 0.25, 0.125]], "relaxed_in": "r²SCAN+rVV10", "starting_structure": "a measured one from the Crystallography Open Database"}, "ground_state": {"method": "r²SCAN+rVV10", "program": "our DFT code", "energy_above_hull_meV_per_atom": 0, "magnetic_order": "none"}, "notes_on_the_results": {"notes": ["The supercell has 48 atoms, and its images lie 11.3 Å apart. In that cell, at one mean-value k-point, away from Γ, VASP relaxed five starting distortions with PBEsol, in which none bound the hole, and then the likeliest of them with r²SCAN+rVV10. In r²SCAN+rVV10, at that k-point, the undistorted cell's highest filled orbital is 54% on Se and 41% on Ag, counting only what lies within spheres about the atoms.", "No self-trapped hole was found. From the likeliest starting structure it spread too far to count as localised in both functionals, even when the forces that it exerts on the atoms were artificially increased. So the trapping energy is given as 0. A large polaron, wider than the cell, isn't ruled out."]}, "run_times": {"this_property": ["Our DFT code, r²SCAN single point, 2 runs (8 atoms): 8 s (75 k-points) and 14 s (200 k-points) on 4 vCPUs.", "Our DFT code, r²SCAN single point with band energies, 2 runs (8 atoms, 5×5×5 k-mesh): 10 s (bands at 3 k-points) and 20 s (bands at 70 k-points) on 4 vCPUs (AMD EPYC).", "Our DFT code, r²SCAN DFPT permittivity and Born charges with their ground state (8 atoms, 75 k-points): 2.3 min on 16 vCPUs (AMD EPYC).", "Our DFT code, r²SCAN DFPT Γ-point phonons with their ground state (8 atoms, 75 k-points): 11 min on 16 vCPUs (AMD EPYC)."]}}